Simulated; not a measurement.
{"material": "I4/mcm Zr₂Si(001) on I4/mmm MoSi₂(001)", "family": "joints between two conductors", "design": {"substrate": "MoSi2", "film": "Zr2Si", "fit": 1}, "method": "One abrupt interface between two stoichiometric slabs in vacuum, at 0 K, with the film strained to the substrate. Indices are on the axes of each space group's standard setting. Each crystal was relaxed beforehand in r²SCAN+rVV10 in VASP. The learned potential PET-MAD ranked its faces and endings, and with D3 chose the arrangement, and but for magnetic metals and some other magnets set the film's thinning and inner displacements and each slab's far face, which DFT holds as they are. r²SCAN+rVV10 in our DFT code (PAW, 480 eV, dipole correction) relaxed up to 6 Å on each side of the interface, and the same atoms of each slab alone, for up to three pairs of endings. The values are those of the pair with the highest work of separation less the cost of its two cuts, which is the potential's less what the bare slabs gain in DFT.", "check_against_measurements": {"summary": "The works were compared with published values for 30 pairs. The 6 pairs of solid elements, whose values rest on estimated surface energies, were 0.27 J/m² off (root mean square), but the 24 of a metal on a carbide, nitride or boride, mostly measured as liquid drops and then raised by 28% (the median by which the solid metals' calculated surface energies exceed their liquids' measured surface tensions), were 1.3 J/m² too high on average, and their differences hardly beat predicting none (1.15 against 1.26 J/m²). The work functions of 41 faces, nearly all of elements, were 0.31 eV off, and 0.11 eV too low on average. Works between other compounds, and the distance, are unchecked. About a fifth of the library was added after this comparison: most of its magnets, ordered alloys and semimetals, every crystal of over 24 atoms, and those with Pr, Nd or a noble gas.", "properties": {"work of separation": {"bar": "missed, with an error in a change of 1.18 J/m², against a bar of 0.45 and 1.44 for predicting no change", "least_change_taken_as_resolved": "1.45 J/m²"}, "contact potential": {"bar": "missed, with an error in a change of 0.41 eV, against a bar of 0.30 and 0.82 for predicting no change", "least_change_taken_as_resolved": "0.45 eV"}}}, "warnings": ["Nothing tests how far the two crystals would react in time, or whether this interface could be grown. Other faces, endings or oxygen contents can give very different values."], "substrate": {"formula": "MoSi2", "space_group": "I4/mmm", "lattice_lengths_A": [3.198, 3.198, 7.817], "face": "(001)", "cells_in_the_ending": 1, "outer_planes_before_relaxing": "Si, Mo at 1.3 Å, Si at 2.6 Å", "on_the_relaxed_bare_face": "each element's outermost atom lies at a depth of 0.0 Å for Si and 1.2 Å for Mo", "bare_work_function_eV": 4.59}, "film": {"formula": "Zr2Si", "space_group": "I4/mcm", "lattice_lengths_A": [6.619, 6.619, 5.284], "face": "(001)", "cells_in_the_ending": 1, "outer_planes_before_relaxing": "Zr₄, Si₂ at 1.3 Å, Zr₄ at 2.6 Å", "on_the_relaxed_bare_face": "each element's outermost atom lies at a depth of 0.0 Å for Zr and 1.3 Å for Si", "note": "The lattice lengths are the unstrained crystal's, and the bare levels the strained film's.", "bare_work_function_eV": 4.2}, "fit": "1 cell of Zr₂Si(001) on 4 of MoSi₂(001), with [010] along [100], in 40.9 Å² and 66 atoms; the film is strained by −3.4% and −3.4% in the plane and +2.8% along its normal", "values": {"work_of_separation_J_per_m2": 4.25, "shortest_distance_across_A": 2.58, "contact_potential_eV": -0.39}, "standard_errors": {}, "definitions": {"work_of_separation_J_per_m2": "The energy to part the interface into two relaxed slabs, with the film still strained.", "shortest_distance_across_A": "The shortest distance between an atom of the substrate and one of the film.", "contact_potential_eV": "The film's work function less the substrate's, on the bare faces that join."}, "search": ["the learned potential PET-MAD, with D3's dispersion, relaxed 30 placings of 3 pairs of endings, and has a work of separation of 4.19 J/m² for this one", "MoSi₂ ends, before relaxing and in one cell of its face, in Si, Mo at 1.3 Å, Si at 2.6 Å", "Zr₂Si ends, before relaxing and in one cell of its face, in Zr₄, Si₂ at 1.3 Å, Zr₄ at 2.6 Å"], "other_endings": ["in the same DFT with Zr₂Si ending in Si, Zr₄ at 1.3 Å, Si₂ at 2.6 Å (the cut goes through a plane of Si₂, and leaves it partly filled, with Si), which ranks 0.53 J/m² behind: contact potential −0.20 eV and work of separation 3.65 J/m², with a bare work function of 4.39 eV for Zr₂Si and Si–Si nearest across (its joined cell's furthest atom, of Si, moved 1.35 Å; less sure, for a rearranged joined cell)", "in the same DFT with Zr₂Si ending in Si₂, Zr₄ at 1.3 Å, Si₂ at 2.6 Å, which ranks 1.20 J/m² behind: contact potential +0.22 eV and work of separation 3.05 J/m², with a bare work function of 4.81 eV for Zr₂Si and Si–Si nearest across (its joined cell's furthest atom, of Si, moved 0.11 Å)"], "bonding": "shortest distance across 2.58 Å (Zr–Si, the film's atom first); contacts within 1.17 times their covalent radii and 0.7 Å of both atoms' shortest: Zr–Si 29.3 per nm² at 2.58–3.01 Å, Zr–Mo 4.9 per nm² at 3.27 Å", "structure": {"cell_A": [[6.396, 0.0, 0.0], [0.0, 6.396, 0.0], [0.0, 0.0, 38.4]], "symbols": "Si Mo Si Si Mo Si Si Mo Si Si Mo Si Si Mo Si Si Mo Si Si Mo Si Si Mo Si Si Mo Si Si Mo Si Si Mo Si Si Mo Si Si Si Zr Zr Zr Zr Si Si Zr Zr Zr Zr Si Si Zr Zr Zr Zr Si Si Zr Zr Zr Zr Si Si Zr Zr Zr Zr", "substrate_atoms": 36, "positions_from_the_learned_potential_A": [[1.6, 1.6, 7.1], [6.4, 6.39, 8.34], [1.6, 1.6, 9.59], [3.2, 3.2, 10.9], [1.6, 1.6, 12.17], [6.39, 0.0, 13.47], [1.55, 1.58, 14.78], [6.39, 0.01, 16.13], [1.93, 1.5, 17.29], [1.6, 4.79, 7.1], [6.4, 3.2, 8.34], [1.6, 4.8, 9.59], [3.2, 0.0, 10.9], [1.6, 4.8, 12.17], [0.0, 3.2, 13.47], [1.56, 4.82, 14.78], [0.0, 3.21, 16.12], [1.71, 4.95, 17.33], [4.8, 1.6, 7.1], [3.2, 6.39, 8.34], [4.8, 1.6, 9.59], [6.4, 3.2, 10.9], [4.8, 1.6, 12.17], [3.2, 6.4, 13.45], [4.83, 1.62, 14.78], [3.23, 6.38, 15.93], [4.69, 1.76, 17.33], [4.8, 4.79, 7.1], [3.2, 3.2, 8.34], [4.8, 4.8, 9.59], [6.4, 0.0, 10.9], [4.8, 4.8, 12.17], [3.19, 3.2, 13.45], [4.85, 4.78, 14.78], [3.17, 3.19, 15.93], [4.47, 4.7, 17.29], [4.8, 2.3, 31.3], [1.6, 5.5, 31.3], [3.75, 0.14, 30.15], [5.85, 4.45, 30.15], [0.56, 1.25, 30.14], [2.65, 3.35, 30.15], [1.6, 5.5, 28.79], [4.8, 2.3, 28.78], [0.61, 3.3, 27.45], [2.6, 1.3, 27.45], [3.8, 4.5, 27.45], [5.8, 0.09, 27.45], [4.8, 2.3, 26.1], [1.6, 5.49, 26.05], [3.81, 0.11, 24.72], [5.79, 4.48, 24.71], [0.59, 1.3, 24.72], [2.62, 3.29, 24.72], [1.6, 5.5, 23.39], [4.8, 2.3, 23.36], [0.63, 3.28, 22.02], [2.59, 1.31, 22.04], [3.81, 4.51, 22.04], [5.78, 0.08, 22.02], [4.77, 2.32, 20.75], [1.64, 5.52, 20.74], [3.68, 0.1, 19.22], [6.07, 4.45, 19.31], [0.33, 1.25, 19.31], [2.73, 3.29, 19.23]], "relaxed_positions_A": [[1.6, 1.6, 7.1], [6.4, 6.39, 8.34], [1.6, 1.6, 9.59], [3.2, 3.2, 10.9], [1.6, 1.6, 12.17], [6.39, 0.0, 13.49], [1.55, 1.58, 14.8], [6.36, 0.02, 16.21], [1.88, 1.51, 17.3], [1.6, 4.79, 7.1], [6.4, 3.2, 8.34], [1.6, 4.8, 9.59], [3.2, 0.0, 10.9], [1.6, 4.8, 12.17], [0.01, 3.2, 13.49], [1.58, 4.82, 14.82], [0.04, 3.21, 16.21], [1.67, 5.01, 17.45], [4.8, 1.6, 7.1], [3.2, 6.39, 8.34], [4.8, 1.6, 9.59], [6.4, 3.2, 10.9], [4.8, 1.6, 12.17], [3.2, 6.4, 13.46], [4.82, 1.62, 14.82], [3.21, 6.38, 15.98], [4.72, 1.81, 17.44], [4.8, 4.79, 7.1], [3.2, 3.2, 8.34], [4.8, 4.8, 9.59], [6.4, 0.0, 10.9], [4.8, 4.8, 12.17], [3.19, 3.2, 13.46], [4.85, 4.78, 14.8], [3.18, 3.18, 15.97], [4.52, 4.71, 17.3], [4.79, 2.21, 31.34], [1.6, 5.41, 31.35], [3.75, 0.05, 30.19], [5.84, 4.36, 30.19], [0.55, 1.16, 30.19], [2.64, 3.25, 30.19], [1.6, 5.4, 28.83], [4.79, 2.21, 28.83], [0.6, 3.21, 27.49], [2.59, 1.21, 27.49], [3.8, 4.41, 27.49], [5.8, 0.0, 27.49], [4.8, 2.21, 26.15], [1.6, 5.4, 26.1], [3.8, 0.02, 24.77], [5.79, 4.39, 24.76], [0.59, 1.21, 24.76], [2.61, 3.2, 24.77], [1.6, 5.4, 23.42], [4.8, 2.21, 23.4], [0.62, 3.19, 22.05], [2.59, 1.21, 22.06], [3.8, 4.41, 22.06], [5.78, -0.02, 22.06], [4.76, 2.22, 20.77], [1.63, 5.42, 20.76], [3.66, 0.03, 19.21], [6.01, 4.31, 19.37], [0.38, 1.12, 19.37], [2.73, 3.22, 19.21]], "largest_force_eV_per_A": 0.034}, "run_times": ["structure search with the learned potential PET-MAD and D3 (66 atoms): 181 s on 16 vCPUs (AMD EPYC).", "r²SCAN+rVV10 relaxation of a slab in our DFT code, 7 runs (30 to 66 atoms): 45 to 266 s each on 16 vCPUs (AMD EPYC, Intel Xeon).", "r²SCAN+rVV10 single point of a slab in our DFT code, 7 runs (30 to 66 atoms): 24 to 144 s each on 16 vCPUs (AMD EPYC)."]}